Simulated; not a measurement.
{"property": "adsorption energy beyond DFT", "adsorbate": "SiH4", "adsorbate_name": "silane", "adsorbate_formula": "H4Si", "surface": "bare monoclinic HfO₂(-111)", "series": ["Adsorption of the hydrides of Si, P, S and Cl on bare monoclinic HfO₂(-111), changing the element", "Adsorption of the chlorosilanes on bare monoclinic HfO₂(-111), changing the number of Cl", "Adsorption of the methylsilanes on bare monoclinic HfO₂(-111), changing the number of methyl groups", "Adsorption of the dimethylaminosilanes on bare monoclinic HfO₂(-111), changing the number of amino groups", "Adsorption of SiHx on bare monoclinic HfO₂(-111), changing the number of H", "Adsorption of the compounds SiX4 on bare monoclinic HfO₂(-111), changing the ligands", "Adsorption of the compounds MH4 on bare monoclinic HfO₂(-111), changing the central atom M", "Adsorption of SiH4 on bare oxides, changing the oxide", "Adsorption of SiH4 on bare HfO₂, changing its form and face", "Adsorption of SiH4 on monoclinic HfO₂(-111), changing how the surface is ended"], "definition": "The energy of the slab with one adsorbate, less those of the relaxed clean slab and the free adsorbate, so that a negative one means binding. It has no zero-point, thermal or spin–orbit term.", "slab": "The slab was cut from the bulk crystal, with 3 trilayers, of which the lowest is held. Its back is bare and relaxed. Its cell has 72 O and 36 Hf, and one adsorbate on one side, which is 0.76 per nm².", "structures": "A value beyond DFT is from single points on r²SCAN+rVV10's lattice and structures, and not at its own minimum. The structure with the adsorbate is the lowest found in which it stays whole, from poses that learned potentials proposed. Its Si is bonded to 1 O of the surface; 2 of its H are each bonded to 1 Hf of the surface.", "methods": {"RPA": "Exact exchange and the RPA's correlation on PBEsol's orbitals, with PAW, cutoffs of 570 eV for the orbitals and 200 eV for the response, and the DFT code's own corrections for that cutoff and for the mesh. It takes the whole slab, without spin, in a cell 22 Å high, with the Γ point, and the free adsorbate in a box. rSE adds renormalised single excitations.", "the functionals": "Plane-wave PAW DFT, with a dipole correction and Gaussian smearing of 0.01 eV, extrapolated to none. r²SCAN+rVV10 relaxed the slabs at a cutoff of 570 eV with the Γ point. rev-vdW-DF2, RPBE-D3, HSE06-D3 and ωB97M-V are self-consistent single points on those structures, at 510 eV (570 for ωB97M-V). D3 is the dftd3 library's, with zero damping for RPBE and Becke–Johnson damping for HSE06. The free adsorbate is in a box, at Γ. The DFT code's cutoffs are the middle of a smooth edge, and its single points have its search for lower electronic states. The slab's runs have no spin, and that with the adsorbate was tested for a magnetic state."}, "known_errors": {"beyond DFT": "This sort of face and adsorbate is unchecked against measurements. Against 13 measured energies of small molecules on bare TiO₂, RPA+rSE erred by 0.23 eV (29%) on average, nearly all by binding too strongly, which missed our marks; RPA erred by 0.06 eV (8%) on average, which met our marks; r²SCAN+rVV10 erred by 0.14 eV (18%) in the same cases. rSE can overshoot in bonds to a metal with an empty d shell. In 76 adsorptions on covalent faces, mostly weak ones (with a median of 0.4 eV), correcting a cluster to CCSD(T) moved RPA+rSE by 0.03 eV (6%) on average, and the RPA alone lay 0.09 eV (17%) from the result. In tests of convergence alone, a finer mesh or a higher response cutoff moved the RPA by 0.01 eV (1%) on average.", "the functionals": "Against 25 measured energies of small molecules on bare MgO, TiO₂ and ZnO, r²SCAN+rVV10 passed our check. It missed them by 0.12 eV on average (20% of their mean), always binding too strongly, and changes between like cases by 0.08 eV (23%). The other methods' errors in the energies were 9% in rev-vdW-DF2, 17% in RPBE-D3, 24% in HSE06-D3 and 19% in ωB97M-V. None of those adsorbates had Si, so this case counts as unchecked. In 76 adsorptions of molecules on silicon and, less often, its oxide and nitride, mostly weak ones, the mean differences from our values corrected to CCSD(T) were 8% (0.05 eV) for r²SCAN+rVV10, 10% for rev-vdW-DF2, 12% for ωB97M-V, 15% for RPBE-D3 and 17% for HSE06-D3. In 70 random cases, two searches that were at least as thorough as this one differed by over 0.05 eV in five (by up to 1.2 eV, or about 50%), and in a sixth only one of them found a minimum with the molecule whole. So a lower structure is missed in a few per cent or more. In 25 cases, 1.3 to 2 times the area moved the energy by 0.02 eV on average (1%), and 0.19 at most. In 27 cases on nine crystalline faces, a slab half as thick again moved it by 0.01 eV on average (1%) and 0.08 at most, but on rutile TiO₂(110) the thickness moved it by up to 0.3 eV (12%)."}, "notes": ["In r²SCAN+rVV10 the search also met a lower product of a reaction, so the whole adsorbate is at best metastable."], "adsorption_energy_eV": {"RPA+rSE": -0.72, "RPA": -0.53, "r²SCAN+rVV10": -0.8, "rev-vdW-DF2": -0.51, "RPBE-D3": -0.36, "HSE06-D3": -0.94, "ωB97M-V": -0.79}, "agreement": "All the methods agree on the sign.", "parts_of_RPA+rSE_eV": {"without_correlation": 0.48, "RPA_correlation": -1.01, "single_excitations": -0.19}, "structure": {"about": "In Å, from the slab's nearest atom, with z along the outward normal.", "cell_ang": [[11.87, 0.0, 0.0], [-4.945, 11.033, 0.0], [0.0, 0.0, 26.0]], "adsorbate": ["Si -0.01 1.31 1.12", "H 1.36 1.88 0.52", "H -0.38 2.74 1.47", "H 0.39 0.69 2.40", "H -1.64 1.05 1.06"], "nearest_atoms_of_the_slab": ["O 0.00 0.00 0.00", "Hf -1.87 0.70 -0.92", "Hf 1.46 2.85 -1.36", "O 3.45 2.48 -0.64", "O -0.54 2.29 -1.17", "O -2.92 2.59 -0.51", "O 1.90 0.88 -1.96", "O -2.94 -1.18 -0.54", "O 0.34 4.63 -1.04", "Hf -1.69 4.10 -1.17", "Hf 3.94 0.44 -1.17", "O 2.74 -1.11 -0.47", "Hf 0.93 -1.04 -1.52", "O -3.59 0.77 -2.16", "O -0.84 -0.24 -2.44"]}, "run_times": ["the RPA on PBEsol's orbitals, in the DFT code, 2 runs (108 to 113 atoms): 70 to 72 s each on one H200.", "the RPA on PBEsol's orbitals, for the free adsorbate, in the DFT code (5 atoms): 13 s on one H200."]}